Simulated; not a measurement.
{"formula": "GeVF4", "space_group": "Pmn2_1", "property": "magnetic ordering temperature, exchange couplings and magnons", "method": {"name": "r²SCAN+U (U = 1 eV on V) fit to collinear orders' energies, with a classical Monte Carlo", "program": "The DFT code and UppASD 6.0.2", "known_error": "On oxides and fluorides with a U it was mostly too low, and came within a quarter of the measured ordering temperature for 7 of 9 in our first test but only 1 of 11 in a second, where it gave 0.1 to 2 times the measured one, and it was far too high for a ferromagnetic iodide."}, "notes": ["These values belong to the calculated collinear order, which may well not be the real one, and another order would have others.", "The couplings are from the energies of collinear orders, with the relaxed crystal held. 18 runs were made, in cells of up to 24 atoms. The k-meshes have 27 to 54 points.", "The Curie–Weiss temperature is much rougher than an ordering temperature, and can have the wrong sign where couplings compete.", "A coupling's neighbours are the number of such pairs that an atom of its first site has, on average.", "With the same couplings, quantum spins S would have mean-field and Curie–Weiss temperatures (S + 1)/S times as large as these classical ones.", "With a U the couplings and magnons may still be too strong. Classical spins order too low, which can hide that in the temperature.", "The remaining notes are on the crystal's structure and ground state.", "In our tests on five chlorides and bromides, the gap in r²SCAN with a U was up to 1.5 eV too narrow. We have tested no fluoride, whose gap may be several eV too narrow.", "r²SCAN+U can choose the wrong magnetic order, or give one to a crystal that really has none."], "caution": "The crystal's structure or ground state is in some doubt; see the notes after the results.", "values": {"curie_temperature_K": 13, "mean_field_temperature_K": 23, "curie_weiss_temperature_K": 23, "model_keeps_the_order": true, "magnon_bandwidth_meV": 7.7, "spin_wave_stiffness_meV_Å2": 6.5, "exchange_stiffness_pJ_per_m": 0.1, "mean_spins_with_what_they_induce_μB": {"V": 3.0}, "chief_couplings": [{"pair": "V–V", "distance_Å": 3.87, "neighbours": 4, "J_meV": 1.42}, {"pair": "V–V", "distance_Å": 5.4, "neighbours": 2, "J_meV": 0.06}, {"pair": "V–V", "distance_Å": 5.49, "neighbours": 2, "J_meV": -0.02}, {"pair": "V–V", "distance_Å": 5.58, "neighbours": 2, "J_meV": 0.03}, {"pair": "V–V", "distance_Å": 6.48, "neighbours": 4, "J_meV": 0.01}, {"pair": "V–V", "distance_Å": 7.77, "neighbours": 2, "J_meV": 0.01}]}, "structure": {"cell": {"a": 5.488, "b": 5.584, "c": 5.404}, "sites": [["Ge", "2a", 0, 0.0767, 0], ["V", "2a", 0, 0.5339, 0.429], ["F", "2a", 0, 0.2733, 0.6849], ["F", "2a", 0, 0.8921, 0.3324], ["F", "4b", 0.222, 0.3295, 0.1632]], "relaxed_in": "r²SCAN+U (U = 1 eV on V)", "starting_structure": "a calculated one from the Alexandria database"}, "ground_state": {"method": "r²SCAN+U", "program": "dft", "energy_above_hull_meV_per_atom": 236, "magnetic_order": "ferromagnetic", "kind_of_order_is_decided_in_this_method": false}, "notes_on_the_results": {"notes": ["They are fitted to E = −Σ J e·e over pairs of unit vectors, so a positive J favours parallel spins. There are 7 couplings, out to 7.8 Å, which take in those of longer bonds. Of the couplings, 1 is too small to tell from none, and taken as none. The fit has no separate term for one bond within that reach. The fit misses the energies by 0.01 meV per spin, where those energies span 5.8 meV per spin.", "All of one atom's couplings add up to: V +5.89 meV.", "In the model this order is stable against every small turn, so no spiral, canting or other order lies lower.", "The magnons are from linear spin-wave theory without anisotropy. Their stiffness is the geometric mean of three principal values that run from 1.3 to 15 meV Å².", "The remaining notes are on the crystal's structure and ground state.", "The magnetic order is undecided, since the lowest states are too close to rank with confidence.", "The gap depends on the order: in r²SCAN+U and on the same k-points, another state, with opposed spins and no net moment, has a gap that is 0.13 eV wider."]}, "run_times": {"this_property": ["r²SCAN+U single point, 14 runs (spin-polarised): from 16 s (12 atoms, 54 k-points) to 33 s (24 atoms, 36 k-points) on 4 vCPUs (AMD EPYC), summing to 6.2 min.", "r²SCAN+U single point, 4 runs (24 atoms, 36 k-points, spin-polarised): 11 to 15 s each on 16 vCPUs (AMD EPYC), summing to 52 s.", "UppASD, classical Heisenberg Monte Carlo temperature scan with the model's ground state and spin waves (2 spins and 16 couplings per cell, supercells of some thousands of spins): 17 s on 16 vCPUs (Intel Xeon).", "Together these used 43 vCPU-minutes."]}}